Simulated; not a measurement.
{"material": "amorphous Al₉₁Y₉ oxide", "family": "amorphous high-κ oxides", "design": {"base": "Al", "second": "Y", "second_percent": 9, "third": null, "third_percent": 0, "fourth": null, "fourth_percent": 0, "nitrogen": 0}, "nominal_atomic_percent": {"Al": 36.4, "O": 60.0, "Y": 3.6}, "method": "One cell of this glass, which learned potentials quenched from the melt and DFT then relaxed. One cell's values scatter about the glass's. Springs kept the hot anions from pairing. So fast a quench leaves more disorder than a real glass has, and the composition may really crystallise or unmix. VASP then calculated the cells in r²SCAN+rVV10 at one k-point, without spin. A cell counts as relaxed if no force is over 0.15 eV/Å. A learned potential proposes how the ions follow a strain or a field, and directions in which it slides are pinned. That can leave one cell's modulus a fifth too high. The moduli are Voigt's averages, an upper bound. Neighbours are counted within 1.32 times the cation's usual distance to its three nearest anions, and their means are over the cations. The mean bond length averages each kind of bond's median. The formation energy is from the elements' crystals and molecules, whose runs had their own cutoff and k-meshes, with no correction. The electrons' responses are plain r²SCAN's. The spectrum is of independent electrons on a finer mesh, with the empty bands raised by HSE06's shift. Tauc's line is fitted where α is 30,000 to 200,000 per cm, and no gap is given where it ends well below the cells' lowest transitions. The index is at 633 nm, from ε∞ in a finite field, with that spectrum's dispersion.", "check_against_measurements": {"summary": "Against measurements on dense films and bulk glasses of oxides and oxynitrides, this method's mean error, and its root-mean-square error in a change, were: density 1% low and 5% (45 cases); Young's modulus 18% low and 21% (29 cases); index 1% high and 3% (34 cases); dielectric constant κ 3% low and 37% (76 cases); Tauc gap 13% low and 23% (31 cases, and 1 with no value). Over amorphous materials of all sorts, they were 1% high and 2% for 50 bond lengths, and 1% high and 13% for 53 coordination numbers. No formation energy or thermal conductivity was compared.", "properties": {"density": {"bar": "met", "least_change_taken_as_resolved": "12%"}, "Young's modulus": {"bar": "missed, with an error in a change of 21% (23% among films), against a bar of 11% and 64% for predicting no change", "least_change_taken_as_resolved": "26%"}, "refractive index": {"bar": "missed, with an error in a change of 4.1% among films, against a bar of 3.5% and 19% for predicting no change", "least_change_taken_as_resolved": "7%"}, "dielectric constant κ": {"bar": "missed, with an error in a change of 37% (45% among films), against a bar of 15% and 90% for predicting no change", "least_change_taken_as_resolved": "57%"}, "Tauc gap": {"bar": "missed, with an error in a change of 23%, against a bar of 9% and 39% for predicting no change", "least_change_taken_as_resolved": "26%"}, "mean bond length": {"bar": "missed, with an error in a change of 2.7% among films, against a bar of 2% and 22% for predicting no change", "least_change_taken_as_resolved": "4%"}, "mean coordination number": {"bar": "missed, with an error in a change of 13% (15% among films), against a bar of 10% and 69% for predicting no change", "least_change_taken_as_resolved": "17%"}}}, "atoms_in_the_cell": {"Al": 37, "O": 60, "Y": 3}, "density_g_per_cm3": 3.277, "youngs_modulus_gpa": 138.057, "mean_coordination": 4.6, "mean_bond_length_angstrom": 1.847, "formation_energy_ev_per_atom": -3.269, "static_dielectric_constant": 9.41, "refractive_index": 1.69, "tauc_gap_ev": 5.599, "bulk_modulus_gpa": 112.67, "shear_modulus_gpa": 53.272, "electronic_dielectric_constant": 2.812, "hse06_gap_between_levels_at_gamma_ev": 4.936, "failures": [], "structure_from_the_learned_potential": {"cubic_cell_side_angstrom": 10.412, "positions_angstrom": {"Al": [[3.571, 9.979, 8.541], [2.431, 8.732, 3.367], [8.667, 0.057, 4.265], [10.085, 5.094, 1.41], [7.66, 2.912, 6.281], [6.82, 0.349, 6.375], [4.709, 6.355, 10.328], [8.878, 6.968, 7.415], [1.89, 5.773, 3.353], [9.933, 8.016, 2.423], [2.287, 2.579, 8.332], [1.321, 9.106, 9.384], [2.894, 4.22, 5.856], [9.551, 5.219, 4.872], [5.574, 9.684, 4.091], [3.982, 1.465, 6.048], [9.127, 10.295, 0.211], [6.17, 6.085, 7.001], [4.688, 7.124, 3.019], [6.123, 4.787, 1.418], [3.708, 3.125, 0.609], [9.69, 2.777, 3.528], [3.337, 5.688, 8.229], [6.885, 9.817, 9.232], [2.442, 2.566, 3.472], [0.427, 0.592, 2.237], [6.698, 2.232, 0.291], [7.586, 7.731, 4.745], [6.341, 5.048, 4.458], [6.794, 2.146, 3.286], [8.062, 7.025, 0.068], [9.583, 10.047, 7.577], [2.074, 6.95, 0.78], [8.488, 4.306, 8.854], [0.019, 2.576, 6.87], [0.41, 2.621, 10.234], [1.236, 0.286, 5.198]], "O": [[1.667, 3.206, 6.658], [3.361, 3.971, 8.497], [2.997, 6.446, 9.708], [6.671, 3.145, 1.823], [5.564, 5.458, 2.929], [3.969, 7.22, 1.331], [0.589, 2.198, 8.57], [7.058, 4.54, 7.206], [9.425, 4.363, 2.855], [7.917, 5.922, 4.532], [8.912, 3.077, 7.629], [0.844, 7.71, 10.224], [4.967, 1.999, 10.321], [9.028, 8.442, 3.902], [3.611, 2.382, 2.202], [9.882, 8.385, 7.127], [2.616, 1.38, 4.847], [6.089, 7.92, 3.778], [0.513, 6.178, 4.328], [9.828, 4.13, 10.31], [9.849, 5.824, 6.565], [6.381, 1.88, 7.172], [7.116, 3.639, 9.756], [2.694, 10.058, 10.092], [5.257, 5.761, 5.594], [2.183, 2.716, 10.307], [5.11, 6.059, 8.449], [5.087, 0.125, 5.676], [10.38, 0.371, 4.011], [3.123, 6.941, 3.844], [4.619, 4.614, 0.49], [5.216, 9.574, 8.977], [4.14, 9.16, 3.126], [9.202, 6.679, 1.401], [6.493, 6.307, 0.507], [3.385, 1.2, 7.747], [0.197, 0.717, 6.57], [8.173, 1.264, 5.606], [1.454, 5.391, 1.619], [0.84, 2.345, 2.814], [5.844, 0.699, 3.025], [1.297, 7.772, 2.369], [8.44, 1.534, 3.107], [2.664, 5.803, 6.657], [4.296, 3.179, 6.064], [9.689, 3.388, 5.223], [7.333, 7.372, 6.637], [2.296, 8.884, 7.866], [2.033, 10.313, 2.417], [8.5, 6.154, 8.973], [1.835, 9.089, 4.991], [10.093, 1.364, 0.76], [7.79, 10.076, 7.735], [7.506, 0.731, 10.326], [7.242, 9.588, 5.011], [7.935, 8.722, 10.143], [10.196, 10.03, 9.212], [6.817, 3.334, 4.62], [9.741, 9.599, 1.693], [2.491, 4.227, 4.112]], "Y": [[1.231, 7.385, 6.196], [3.932, 0.25, 1.458], [5.407, 3.372, 8.247]]}}, "structure_relaxed_by_dft": {"cubic_cell_side_angstrom": 10.408, "positions_angstrom": {"Al": [[3.567, 9.966, 8.531], [2.431, 8.73, 3.355], [8.664, 0.05, 4.262], [10.082, 5.088, 1.413], [7.669, 2.909, 6.273], [6.819, 0.346, 6.374], [4.707, 6.358, 10.325], [8.883, 6.968, 7.409], [1.892, 5.77, 3.354], [9.931, 8.005, 2.43], [2.284, 2.574, 8.334], [1.316, 9.1, 9.375], [2.892, 4.217, 5.857], [9.543, 5.212, 4.852], [5.571, 9.678, 4.09], [3.978, 1.459, 6.042], [9.123, 10.288, 0.216], [6.172, 6.091, 7.009], [4.683, 7.126, 3.019], [6.118, 4.79, 1.43], [3.71, 3.129, 0.6], [9.685, 2.768, 3.528], [3.333, 5.684, 8.233], [6.881, 9.817, 9.233], [2.444, 2.568, 3.464], [0.425, 0.587, 2.234], [6.705, 2.238, 0.289], [7.582, 7.728, 4.747], [6.326, 5.048, 4.466], [6.79, 2.149, 3.283], [8.063, 7.023, 0.072], [9.581, 10.048, 7.57], [2.067, 6.952, 0.776], [8.479, 4.313, 8.83], [0.021, 2.576, 6.871], [0.412, 2.62, 10.237], [1.234, 0.289, 5.192]], "O": [[1.667, 3.203, 6.658], [3.361, 3.965, 8.508], [2.991, 6.436, 9.713], [6.666, 3.148, 1.824], [5.545, 5.455, 2.939], [3.969, 7.222, 1.333], [0.586, 2.203, 8.572], [7.066, 4.547, 7.211], [9.437, 4.368, 2.873], [7.904, 5.918, 4.527], [8.91, 3.074, 7.623], [0.832, 7.701, 10.209], [4.973, 2.004, 10.311], [9.025, 8.444, 3.908], [3.616, 2.389, 2.198], [9.883, 8.385, 7.117], [2.614, 1.382, 4.838], [6.083, 7.914, 3.779], [0.509, 6.179, 4.315], [9.823, 4.131, 10.311], [9.839, 5.819, 6.55], [6.38, 1.879, 7.159], [7.12, 3.642, 9.749], [2.694, 10.043, 10.083], [5.25, 5.761, 5.611], [2.185, 2.704, 10.306], [5.109, 6.064, 8.455], [5.081, 0.118, 5.675], [10.374, 0.381, 4.007], [3.12, 6.941, 3.844], [4.62, 4.619, 0.499], [5.213, 9.572, 8.963], [4.142, 9.157, 3.12], [9.199, 6.673, 1.408], [6.497, 6.301, 0.512], [3.378, 1.192, 7.741], [0.2, 0.718, 6.567], [8.174, 1.257, 5.602], [1.456, 5.388, 1.623], [0.84, 2.346, 2.811], [5.846, 0.696, 3.023], [1.297, 7.768, 2.359], [8.435, 1.534, 3.101], [2.649, 5.79, 6.665], [4.292, 3.173, 6.063], [9.682, 3.382, 5.223], [7.337, 7.372, 6.632], [2.294, 8.874, 7.858], [2.033, 10.305, 2.409], [8.5, 6.16, 8.968], [1.827, 9.089, 4.975], [10.093, 1.357, 0.76], [7.788, 10.072, 7.735], [7.507, 0.735, 10.323], [7.233, 9.582, 5.009], [7.928, 8.724, 10.152], [10.191, 10.025, 9.207], [6.819, 3.336, 4.62], [9.738, 9.587, 1.697], [2.491, 4.227, 4.112]], "Y": [[1.245, 7.383, 6.184], [3.933, 0.254, 1.449], [5.409, 3.372, 8.236]]}}, "run_times": ["melt and quench on the learned potential PET-MAD-S 1.6 (with VASP's single points, to correct its pressure), 6 runs (100 atoms): 6,303 to 8,056 s each on 4 vCPUs (AMD EPYC).", "r²SCAN+rVV10 relaxation in VASP, 6 runs (100 atoms): 234 to 425 s each on 16 vCPUs (AMD EPYC).", "r²SCAN response to a field in VASP, 4 runs (100 atoms): 705 to 1,425 s each on 16 vCPUs (AMD EPYC, Intel Xeon).", "r²SCAN+rVV10 force constants in VASP, 4 runs (100 atoms): 387 to 675 s each on 16 vCPUs (AMD EPYC, Intel Xeon).", "r²SCAN+rVV10 elastic constants in VASP, 6 runs (100 atoms): 539 to 1,568 s each on 16 vCPUs (AMD EPYC).", "HSE06 levels in VASP, 4 runs (100 atoms): 163 to 217 s each on 16 vCPUs (AMD EPYC, Intel Xeon).", "r²SCAN optical spectrum in VASP, 4 runs (100 atoms): 409 to 784 s each on 16 vCPUs (AMD EPYC)."]}